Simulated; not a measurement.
{"series": "Knocking atoms off bare Mo(110), then modified (added F: 3 in the cell, or 3.6 per nm²), along the normal", "what_changes": "the kicked atoms", "about": "These values are gathered from the members' own records, and the series may have further members that aren't given here. A pair of members is compared in the methods that have both. The methods disagree on it if two put it in opposite orders, each by more than any stated margin, and it's otherwise too close to tell if one is within that margin. Signs are counted likewise. A percentage is null where the mean size is within the margin. Agreement between methods doesn't show that they're right.", "quantities": [{"quantity": "the least kick that takes it off, in eV", "methods_and_checks": ["Molecular dynamics in r²SCAN in VASP, on few k-points, with each threshold found to within 3%. Where surfaces are compared, each has one site, chosen for its few bonds to the host, and beside a foreign atom if any is. It needn't be the easiest site. A group's atoms all get the same velocity, and the threshold for a recoil of just one of them could be quite different. A sample was searched again in other functionals. Three thresholds in r²SCAN were checked against electron-beam damage. A threshold's largest part is the energy to free an atom, which was checked by 24 elements' cohesive energies, without zero-point or spin–orbit terms. In r²SCAN those are a mean of 0.36 eV (6%) off, and the differences between elements 0.51 eV (25%), of which 94% have the right sign. The three thresholds meet the marks that were set beforehand, but those differences miss theirs, of 20%, so a comparison between elemental solids is rough."], "members": [{"member": "F from atom 36, with 3 bonds to Mo", "note": "Its own record lists doubts.", "r²SCAN": 5.55}, {"member": "Mo from atom 32, with 11 bonds to F and Mo", "note": "It probably has to squeeze past another atom.", "r²SCAN": 8.11}, {"member": "MoF from atom 32, with 12 bonds to Mo", "r²SCAN": 8.86}]}, {"quantity": "the frozen removal energy, in eV", "methods_and_checks": ["In VASP, on few k-points. The energy to take the kicked atoms far away with every atom frozen, theirs and the slab's, as single points on the r²SCAN structure. The slab and the free atoms are each neutral, and each the lowest that a few starting spins led to. The other methods start from r²SCAN's electronic states, and only rVV10 has long-range dispersion. Nothing relaxes, so it's more than a desorption energy. It can't be measured."], "members": [{"member": "F from atom 36, with 3 bonds to Mo", "note": "Its own record lists doubts.", "r²SCAN": 5.41, "r²SCAN+rVV10": 5.49, "PBEsol": 5.7, "RPBE": 4.94}, {"member": "Mo from atom 32, with 11 bonds to F and Mo", "r²SCAN": 7.18, "r²SCAN+rVV10": 7.58, "PBEsol": 8.8, "RPBE": 6.81}, {"member": "MoF from atom 32, with 12 bonds to Mo", "r²SCAN": 8.88, "r²SCAN+rVV10": 9.33, "PBEsol": 10.28, "RPBE": 7.98}], "agreement": {"margin": 0.1, "all methods": {"on_each_member's_sign": {"agree": 3, "disagree": 0}, "on_each_pair's_order": {"agree": 3, "disagree": 0}}, "r²SCAN+rVV10 against r²SCAN": {"on_each_member's_sign": {"agree": 3, "disagree": 0}, "on_each_pair's_order": {"agree": 3, "disagree": 0}, "mean_difference": 0.31, "mean_absolute_difference_as_percent_of_the_mean_size": 4.3, "mean_absolute_difference_in_changes_between_members_as_percent_of_their_mean_size": 10.7}, "PBEsol against r²SCAN": {"on_each_member's_sign": {"agree": 3, "disagree": 0}, "on_each_pair's_order": {"agree": 3, "disagree": 0}, "mean_difference": 1.1, "mean_absolute_difference_as_percent_of_the_mean_size": 15.4, "mean_absolute_difference_in_changes_between_members_as_percent_of_their_mean_size": 38.3}, "RPBE against r²SCAN": {"on_each_member's_sign": {"agree": 3, "disagree": 0}, "on_each_pair's_order": {"agree": 3, "disagree": 0}, "mean_difference": -0.58, "mean_absolute_difference_as_percent_of_the_mean_size": 8.1, "mean_absolute_difference_in_changes_between_members_as_percent_of_their_mean_size": 15.3}}}]}